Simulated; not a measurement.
{"series": "dissociative adsorption, as the face changes (reaction: BCl₃(g) → BCl₂* + Cl*; crystal: Ge; cover of the other sites: H)", "what_changes": "the face", "about": "These values are gathered from the members' own records, and the series may have further members that aren't given here. A pair of members is compared in the methods that have both. The methods disagree on it if two put it in opposite orders, each by more than any stated margin, and it's otherwise too close to tell if one is within that margin. Signs are counted likewise. A percentage is null where the mean size is within the margin. Agreement between methods doesn't show that they're right.", "quantities": [{"quantity": "the adsorption energy, in eV", "methods_and_checks": [{"for": ["(001)-2×1, at the two atoms of one dimer (bare Ge and bare Ge)"], "about": "Plane-wave PAW DFT on slabs in the DFT code, with no zero-point terms. A learned potential proposed the structures, r²SCAN+rVV10 converged them, and any other method is a single point on those. This sort of step missed our check against measurements. Against 3 measured activation energies of hydrides' and HCl's sticking on Si(001) and Ge(001), with zero-point terms added and the lowest of our mechanisms for each, r²SCAN+rVV10 was off by 0.33 eV on average (98% of their mean size), and too low in each. On the same structures the error was 0.26 eV (77%) in HSE06-D3(BJ), 0.21 eV (62%) in rev-vdW-DF2, 0.19 eV (57%) in RPBE. An apparent activation energy of sticking is only a rough measure of the saddle's energy from the gas. RPBE has no dispersion term, so can put a state that dispersion binds, as it does a large adsorbed molecule, far too high. The methods' agreement is therefore also counted without it."}, {"for": ["(110), at two bonded surface atoms (bare Ge and bare Ge)"], "about": "Plane-wave PAW DFT on slabs in the DFT code, with no zero-point terms. A learned potential proposed the structures, r²SCAN+rVV10 converged them, and any other method is a single point on those. This sort of step missed our check against measurements. Against 3 measured activation energies of hydrides' and HCl's sticking on Si(001) and Ge(001), with zero-point terms added and the lowest of our mechanisms for each, r²SCAN+rVV10 was off by 0.33 eV on average (98% of their mean size), and too low in each. On the same structures the error was 0.26 eV (77%) in HSE06-D3(BJ), 0.21 eV (62%) in rev-vdW-DF2, 0.19 eV (57%) in RPBE. An apparent activation energy of sticking is only a rough measure of the saddle's energy from the gas. RPBE has no dispersion term, so can put a state that dispersion binds, as it does a large adsorbed molecule, far too high. The methods' agreement is therefore also counted without it. A value “on a cluster” is a hybrid's on the slab, corrected to the named method on a cluster that is cut from it, and so isn't independent of that hybrid's."}], "members": [{"member": "(001)-2×1, at the two atoms of one dimer (bare Ge and bare Ge)", "note": "Its own record lists a doubt.", "r²SCAN+rVV10": -0.74, "HSE06-D3(BJ)": -0.88, "rev-vdW-DF2": -0.58, "RPBE": 0.18}, {"member": "(110), at two bonded surface atoms (bare Ge and bare Ge)", "note": "Its own record lists a doubt.", "r²SCAN+rVV10": -0.35, "HSE06-D3(BJ)": -0.47, "rev-vdW-DF2": -0.32, "RPBE": 0.23, "ωB97M-V on a cluster": -0.46}], "agreement": {"margin": 0.03, "all methods but RPBE and ωB97M-V on a cluster": {"on_each_member's_sign": {"agree": 2, "disagree": 0}, "on_each_pair's_order": {"agree": 1, "disagree": 0}}, "all methods": {"on_each_member's_sign": {"agree": 0, "disagree": 2}, "on_each_pair's_order": {"agree": 1, "disagree": 0}}, "HSE06-D3(BJ) against r²SCAN+rVV10": {"on_each_member's_sign": {"agree": 2, "disagree": 0}, "on_each_pair's_order": {"agree": 1, "disagree": 0}, "mean_difference": -0.13, "mean_absolute_difference_as_percent_of_the_mean_size": 23.9, "mean_absolute_difference_in_changes_between_members_as_percent_of_their_mean_size": 5.1}, "rev-vdW-DF2 against r²SCAN+rVV10": {"on_each_member's_sign": {"agree": 2, "disagree": 0}, "on_each_pair's_order": {"agree": 1, "disagree": 0}, "mean_difference": 0.095, "mean_absolute_difference_as_percent_of_the_mean_size": 17.4, "mean_absolute_difference_in_changes_between_members_as_percent_of_their_mean_size": 33.3}, "RPBE against r²SCAN+rVV10": {"on_each_member's_sign": {"agree": 0, "disagree": 2}, "on_each_pair's_order": {"agree": 1, "disagree": 0}, "mean_difference": 0.75, "mean_absolute_difference_as_percent_of_the_mean_size": 137.6, "mean_absolute_difference_in_changes_between_members_as_percent_of_their_mean_size": 87.2}}}, {"quantity": "the reaction energy, in eV", "methods_and_checks": [{"for": ["(001)-2×1, at the two atoms of one dimer (bare Ge and bare Ge)"], "about": "Plane-wave PAW DFT on slabs in the DFT code, with no zero-point terms. A learned potential proposed the structures, r²SCAN+rVV10 converged them, and any other method is a single point on those. This sort of step missed our check against measurements. Against 3 measured activation energies of hydrides' and HCl's sticking on Si(001) and Ge(001), with zero-point terms added and the lowest of our mechanisms for each, r²SCAN+rVV10 was off by 0.33 eV on average (98% of their mean size), and too low in each. On the same structures the error was 0.26 eV (77%) in HSE06-D3(BJ), 0.21 eV (62%) in rev-vdW-DF2, 0.19 eV (57%) in RPBE. An apparent activation energy of sticking is only a rough measure of the saddle's energy from the gas. RPBE has no dispersion term, so can put a state that dispersion binds, as it does a large adsorbed molecule, far too high. The methods' agreement is therefore also counted without it."}, {"for": ["(110), at two bonded surface atoms (bare Ge and bare Ge)"], "about": "Plane-wave PAW DFT on slabs in the DFT code, with no zero-point terms. A learned potential proposed the structures, r²SCAN+rVV10 converged them, and any other method is a single point on those. This sort of step missed our check against measurements. Against 3 measured activation energies of hydrides' and HCl's sticking on Si(001) and Ge(001), with zero-point terms added and the lowest of our mechanisms for each, r²SCAN+rVV10 was off by 0.33 eV on average (98% of their mean size), and too low in each. On the same structures the error was 0.26 eV (77%) in HSE06-D3(BJ), 0.21 eV (62%) in rev-vdW-DF2, 0.19 eV (57%) in RPBE. An apparent activation energy of sticking is only a rough measure of the saddle's energy from the gas. RPBE has no dispersion term, so can put a state that dispersion binds, as it does a large adsorbed molecule, far too high. The methods' agreement is therefore also counted without it. A value “on a cluster” is a hybrid's on the slab, corrected to the named method on a cluster that is cut from it, and so isn't independent of that hybrid's."}], "members": [{"member": "(001)-2×1, at the two atoms of one dimer (bare Ge and bare Ge)", "note": "Its own record lists a doubt.", "r²SCAN+rVV10": -1.61, "HSE06-D3(BJ)": -1.73, "rev-vdW-DF2": -1.25, "RPBE": -0.68}, {"member": "(110), at two bonded surface atoms (bare Ge and bare Ge)", "note": "Its own record lists a doubt.", "r²SCAN+rVV10": -1.48, "HSE06-D3(BJ)": -1.62, "rev-vdW-DF2": -1.08, "RPBE": -0.31, "ωB97M-V on a cluster": -1.62}], "agreement": {"margin": 0.03, "all methods but RPBE and ωB97M-V on a cluster": {"on_each_member's_sign": {"agree": 2, "disagree": 0}, "on_each_pair's_order": {"agree": 1, "disagree": 0}}, "all methods": {"on_each_member's_sign": {"agree": 2, "disagree": 0}, "on_each_pair's_order": {"agree": 1, "disagree": 0}}, "HSE06-D3(BJ) against r²SCAN+rVV10": {"on_each_member's_sign": {"agree": 2, "disagree": 0}, "on_each_pair's_order": {"agree": 1, "disagree": 0}, "mean_difference": -0.13, "mean_absolute_difference_as_percent_of_the_mean_size": 8.4, "mean_absolute_difference_in_changes_between_members_as_percent_of_their_mean_size": 15.4}, "rev-vdW-DF2 against r²SCAN+rVV10": {"on_each_member's_sign": {"agree": 2, "disagree": 0}, "on_each_pair's_order": {"agree": 1, "disagree": 0}, "mean_difference": 0.38, "mean_absolute_difference_as_percent_of_the_mean_size": 24.6, "mean_absolute_difference_in_changes_between_members_as_percent_of_their_mean_size": 30.8}, "RPBE against r²SCAN+rVV10": {"on_each_member's_sign": {"agree": 2, "disagree": 0}, "on_each_pair's_order": {"agree": 1, "disagree": 0}, "mean_difference": 1.05, "mean_absolute_difference_as_percent_of_the_mean_size": 68.0, "mean_absolute_difference_in_changes_between_members_as_percent_of_their_mean_size": 184.6}}}]}